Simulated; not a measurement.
{"formula": "Sr4IrZn3", "space_group": "Pmm2", "property": "plasma frequency and Fermi velocity", "method": {"name": "r²SCAN", "program": "The DFT code and BoltzTraP2 26.3.1", "known_error": "In our tests on 28 metals, its plasma frequencies missed the measured ones by 13% in the median and were mostly too high, most of all in the magnets Fe and FeSn, at 1.7 and 2.6 times the measured."}, "notes": ["BoltzTraP2 interpolated the bands from 1045 irreducible k-points. The sums over the Fermi surface are at 300 K, without spin–orbit coupling. The plasma frequency is Drude's, unscreened. All electrons are taken to have one mean free path λ, which isn't calculated. Correlations that make electrons heavier are left out."], "values": {"plasma_frequency_eV": 3.12, "rms_fermi_velocity_1e5_m_per_s": 4.29, "resistivity_times_mean_free_path_1e-16_ohm_m2": 24.0, "lowest_plasma_frequency_eV": 1.69, "highest_plasma_frequency_eV": 4.3, "resistivity_times_mean_free_path_along_best_axis_1e-16_ohm_m2": 14.3, "resistivity_times_mean_free_path_along_worst_axis_1e-16_ohm_m2": 62.4}, "structure": {"cell": {"a": 4.448, "b": 4.578, "c": 11.604}, "sites": [["Sr", "1a", 0, 0, 0], ["Sr", "1b", 0, 0.5, 0.4606], ["Sr", "1c", 0.5, 0, 0.6924], ["Sr", "1d", 0.5, 0.5, 0.1982], ["Ir", "1a", 0, 0, 0.2829], ["Zn", "1b", 0, 0.5, 0.7848], ["Zn", "1c", 0.5, 0, 0.3838], ["Zn", "1d", 0.5, 0.5, 0.8947]], "relaxed_in": "r²SCAN", "starting_structure": "a calculated one from the Alexandria database"}, "ground_state": {"method": "r²SCAN", "program": "dft", "energy_above_hull_meV_per_atom": 27, "magnetic_order": "none"}, "notes_on_the_results": {"notes": ["The plasma frequency is 4.30 eV along a, 2.80 along b and 1.69 along c, with a root mean square of 3.12. On their own k-mesh, these sums have 0.60 states per eV and atom at the Fermi level.", "The resistivity times λ is 14.3 × 10⁻¹⁶ Ω m² along a, 25.5 along b and 62.4 along c, with a harmonic mean of 24.0."]}, "run_times": {"this_property": ["r²SCAN single point with band energies (8 atoms, 196 k-points, bands at 72 k-points): 42 s on 4 vCPUs (AMD EPYC).", "r²SCAN single point with band energies, 6 runs (8 atoms, 196 k-points): from 15 s (bands at 168 k-points) to 32 s (bands at 1,045 k-points) on 16 vCPUs (AMD EPYC), summing to 2.1 min.", "BoltzTraP2, band interpolation and Boltzmann transport, 4 runs (8 atoms, 6 bands): from 3 s (72 irreducible k-points) to 9 s (1,045 irreducible k-points) on 4 vCPUs (AMD EPYC), summing to 20 s.", "Together these used 37 vCPU-minutes."]}}